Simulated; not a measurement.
{"formula": "Co2Te3O8", "space_group": "C2/c", "property": "orbital make-up of the electronic states", "method": {"name": "r²SCAN+U (U = 2.3 eV on Co), with Löwdin's projections of the states", "program": "our DFT code", "known_error": "In our tests on eleven compounds of Cr to Ni, VASP's U, which acts on other orbitals than our DFT code's, gave the d states 1 to 9 points more of the valence edge, in one made the lowest empty state another band's, and moved the d states' centre up by up to 0.4 eV and the anion's p down by up to 0.6 in the five where those were compared, while another choice of orbitals often changes a share by 10 to 60% of itself."}, "notes": ["Our DFT code projects the states on free atoms' orbitals, made orthogonal by Löwdin's method, and our own script averages over energy, so counts and shares are approximate.", "A shell's centre is the mean energy of the middle 80% of its filled states, over all its element's atoms, and its marks are the means around their 10% and 90% points. Its count includes its share of the bonds, so a formally empty shell has one too.", "What a shell has below the lowest energy that is counted, as in the 2s bands of N, O and F, is left out, so its count can be short.", "Energies are from the valence-band top, and states are counted down to −12 eV, or −17 for Te 5s. A shell may have gaps between its marks, so its centre is a mean and needn't be a level. Weight in a distant band can pull a mark far out, and the centre too.", "The U lowers the filled states of the shell that it acts on and raises the empty ones, so these figures depend on its size.", "The shares of the highest filled and the lowest empty state are means over any states that are degenerate with them. Those within 0.3 eV can differ, since a flatter band nearby can outweigh that state.", "The rest of the states lies in shells that aren't named, such as most elements' outer s, or in no orbital, as between the atoms. Most metals' empty p shells aren't projected on, so their neighbours' counts and shares take in part of that weight.", "These states are calculated without spin–orbit coupling, which would split Te 5p.", "The remaining notes are on the crystal's structure and ground state.", "In our tests on oxides, the gap in r²SCAN with a U missed measured ones by 0.5 eV on average, and was about as often too wide as too narrow.", "r²SCAN+U can choose the wrong magnetic order, or give one to a crystal that really has none."], "caution": "The crystal's structure or ground state is in some doubt; see the notes after the results.", "values": {"filled_shells": {"Co 3d": {"electrons_per_atom": 7.2, "centre_eV": -2.4, "lower_mark_eV": -5.1, "upper_mark_eV": -0.3}, "Te 5s": {"electrons_per_atom": 1.4, "centre_eV": -8.73, "lower_mark_eV": -11.2, "upper_mark_eV": -1.6}, "Te 5p": {"electrons_per_atom": 1.9, "centre_eV": -4.64, "lower_mark_eV": -6.8, "upper_mark_eV": -1.4}, "O 2p": {"electrons_per_atom": 5.1, "centre_eV": -3.34, "lower_mark_eV": -6.6, "upper_mark_eV": -1.0}}, "shares_within_0.3_eV_of_the_valence_band_top_percent": {"Co 3d": 63, "O 2p": 32, "Te 5p": 3, "Te 5s": 1, "the rest": 2}, "shares_within_0.3_eV_of_the_conduction_band_bottom_percent": {"Te 5p": 42, "Co 3d": 26, "O 2p": 15, "Te 5s": 2, "the rest": 15}, "shares_of_the_highest_filled_state_percent": {"Co 3d": 60, "O 2p": 34, "Te 5p": 3, "Te 5s": 1, "the rest": 2}, "shares_of_the_lowest_empty_state_percent": {"Te 5p": 43, "Co 3d": 24, "O 2p": 15, "Te 5s": 2, "the rest": 16}}, "structure": {"cell": {"a": 12.778, "b": 5.213, "c": 11.626, "beta": 98.92}, "sites": [["Co", "8f", 0.2288, 0.2006, 0.3514], ["Te", "4e", 0, 0.8488, 0.25], ["Te", "8f", 0.1359, 0.1945, 0.0552], ["O", "8f", 0.0793, 0.0737, 0.3559], ["O", "8f", 0.1138, 0.1198, 0.6393], ["O", "8f", 0.1976, 0.3694, 0.1909], ["O", "8f", 0.239, 0.4898, 0.9713]], "relaxed_in": "r²SCAN+U (U = 2.3 eV on Co)", "starting_structure": "a calculated one from the Materials Project"}, "ground_state": {"method": "r²SCAN+U", "program": "our DFT code", "energy_above_hull_meV_per_atom": 0, "magnetic_order": "antiferromagnetic"}, "notes_on_the_results": {"notes": ["The remaining notes are on the crystal's structure and ground state.", "The electrons with a U may settle in several states, and this is the lowest that a search found in this cell."]}, "run_times": {"this_property": ["Our DFT code, r²SCAN+U single point with density of states (52 atoms, 45 k-points, 275-point k-mesh for the density of states, spin-polarised): 4.6 min on 16 vCPUs (AMD EPYC)."]}}